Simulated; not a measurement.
{"formula": "ScTi2Nb", "space_group": "P4/mmm", "property": "optical response and colour of a metal", "method": {"name": "r²SCAN", "program": "dft", "known_error": "In our tests on 21 metals, its reflectance near 633 nm missed the measured one by 4 percentage points in the median, but by 19 to 28 in copper, TiN and AuAl₂, and in an earlier test by 38 in VN."}, "notes": ["The spectrum is that of independent particles, without local fields or spin–orbit coupling. The free electrons' damping isn't calculated, but taken as 0.1 eV. The transitions between bands are smeared by 0.1 eV, and their lifetimes, which would smooth peaks and dips, are left out.", "A reflectance is a flat surface's at normal incidence, and the colour is that of its mirror reflection in daylight. They and ε are means over polarisations. The film is free-standing and has that mean ε, and the sunlight is AM1.5G. The sphere is far smaller than the wavelength, and a value for a range is a mean over photon energy.", "These are the figures of the magnetic order that is given, and can change much with that order. The plasma energy and colour can be far off if the moments are false.", "The lowest plasmon is taken as the first energy at which ε₁ rises through zero with an ε₂ under 2, or under 5 if that zero is sharp. The strongest peak of energy loss can lie far higher. Over 8 eV ε₁ often grazes zero, so the plasmon can be many eV wide, and another zero could have counted. Its energy hasn't been tested against measurement.", "The remaining notes are on the crystal's structure and ground state.", "r²SCAN can give a metal moments that are too large, or that the real one lacks, and can choose the wrong order."], "values": {"unscreened_plasma_energy_of_free_electrons_eV": 3.26, "least_unscreened_plasma_energy_over_polarisations_eV": 2.99, "polarisation_of_plasmon_and_onset": "across c", "lowest_plasmon_eV": 12.89, "interband_onset_eV": null, "reflectance_percent": {"450 nm": 50, "550 nm": 52, "633 nm": 52, "650 nm": 53}, "permittivity_at_633_nm": {"ε1": 0.48, "ε2": 18}, "interband_ε2": {"0.5 eV": 75, "0.75 eV": 62, "1 eV": 44, "1.25 eV": 29, "1.5 eV": 22, "2 eV": 18, "3 eV": 15, "5 eV": 8.1}, "colour_CIELAB": {"L*": 77, "a*": -1, "b*": 1, "C*": 2}, "sunlight_absorbed_by_an_opaque_piece_percent": 41, "daylight_through_a_10_nm_film_percent": 24, "width_of_hyperbolic_range_eV": 0.0, "absorption_of_a_small_sphere_in_water_um2_per_um3": {"400 to 700 nm": 15, "700 to 1350 nm": 5.5}, "mean_interband_ε2_from_800_to_2500_nm": 45}, "structure": {"cell": {"a": 3.381, "c": 6.79}, "sites": [["Sc", "1a", 0, 0, 0], ["Ti", "2h", 0.5, 0.5, 0.2874], ["Nb", "1b", 0, 0, 0.5]], "relaxed_in": "r²SCAN", "starting_structure": "a calculated one from the Alexandria database"}, "ground_state": {"method": "r²SCAN", "program": "dft", "energy_above_hull_meV_per_atom": 76, "magnetic_order": "antiferromagnetic"}, "notes_on_the_results": {"notes": ["The free electrons' plasma energy is 3.26 eV (3.4 across c and 3.0 along c). The plasmon is given for light polarised across c, where the crystal conducts best. That polarisation's ε₁ first rises through zero at 1.69 eV, but with an ε₂ of 19 that is too damped to count as a plasmon. The lowest zero that is sharp, or has little loss, is the plasmon at 12.89 eV.", "Up to 8 eV, the mean ε₂ of the transitions between bands has a local peak of 4.5 at 6.9 eV. For light polarised across c, the ε₂ of the transitions between bands is already over 1 at 0.3 eV, the lowest energy that is looked at, so no onset is given. A clear window, in which it stays under 1 just above the plasmon, is looked for only where the plasmon lies under 5 eV.", "The absorption of a small sphere of it in water has no strong, clear peak between 0.5 and 5 eV, but rises to 51 μm² per μm³ by 5 eV. The sphere's plasmon needs ε₁ near −3.5 and a small ε₂.", "From 2.64 eV to 2.94 eV, ε₁ is negative for one polarisation and positive for another, and that is the widest of several such stretches. But to count as hyperbolic it has to be larger in size than ε₂ in both, and no such range is 0.05 eV wide. Within that stretch it comes nearest at 2.76 eV, where ε is 0.67 + 16i across c and −1.9 + 15i along c."]}, "run_times": {"this_property": ["r²SCAN single point with independent-particle optics (8 atoms, 1,372 k-points, 136 bands, k·p interpolation between the k-points, spin-polarised): 80 s on 16 vCPUs (AMD EPYC)."]}}